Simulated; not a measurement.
{"property": "capture of carriers at a defect's level", "host": "rhombohedral LaAlO₃", "formula": "LaAlO3", "space_group": "R-3c", "defect": "a vacancy of O", "symbol": "v_O", "level": "(+1/0)", "series": ["Capture at the levels of v_O in rhombohedral LaAlO₃", "Capture at the (+1/0) level of v_O in rhombohedral LaAlO₃, alone and with a neighbouring defect", "Capture at the (+1/0) level of defects on a site of O in rhombohedral LaAlO₃", "Capture at the (+1/0) level of a vacancy on an anion's site, in several hosts"], "method": "Every value is calculated by DFT, and not measured, in our plane-wave PAW DFT code. Each is under its method's name: the screened hybrid HSE06; DD-r²SCAN, which is r²SCAN with a share of 1/ε∞ = 0.226 of unscreened exact exchange; the middle-range hybrid HISS; or plain r²SCAN, whose gap is too narrow. The cell has 160 sites, on r²SCAN's lattice, with one mean-value k-point and smooth cutoffs centred on 510 eV (HSE06 and HISS) and 540 eV (DD-r²SCAN and r²SCAN). Each charge's start came from a search of many sites, shapes and spins in r²SCAN and HSE06, on an earlier build. HSE06 relaxed those starts. To find two states that a downhill path joins, one charge's structure is then given the other charge and relaxed. Each method relaxed both states at those spins, and followed each along the line through the minima, with closed shells kept unpolarised. Lower electronic states were searched for at both minima's structures, and not at the other points. The points take a looser SCF tolerance than the default, which moved a test's energy by under 0.2 meV. Where the carrier leaves its orbital on the defect, the difference of the two curves is extended as a straight line. Levels have Kumagai and Oba's correction (Phys. Rev. B 89, 195205), and count from that method's own band edges. The ions beyond the cell are added, as a second vibration that a point charge displaces, to the relaxation energies, Huang–Rhys factors, light, barriers and cross-sections. Cross-sections follow Alkauskas, Yan and Van de Walle (Phys. Rev. B 90, 075202), on each method's anharmonic curves. All take HSE06's electron–phonon coupling with the bands within 26 meV of the edge, uncorrected for the cell's charge, and a point charge's Sommerfeld factor at HSE06's harmonic mean mass. That analysis is by our own code. There is no spin–orbit coupling, dispersion term, vibrational entropy or narrowing of the gap by vibrations.", "lab_check": {"result": "This kind missed most of the marks that were set before it was compared with measurements. Only its levels passed. The figures are HSE06's, mostly for Si, Ge and GaN, and no gate oxide or silicon nitride was checked.", "levels": "Passed in HSE06 and DD-r²SCAN, and missed in the other two. 55 of 57 were found, and missed by 0.13 eV on average (10% of the gap), and by up to 0.67. DD-r²SCAN's missed by 0.13, HISS's by 0.18 and r²SCAN's by 0.28. Differences within a host missed by 0.14 eV, which is 90% of their mean size, though those over 0.2 eV had the right sign in 93% of pairs. The only three in oxides (Ga₂O₃ and ZnO) were all about 0.4 eV too shallow (34 to 71% of their depth). HSE06's gaps of GaN and AlN are 8% too narrow, and the other hybrids' 5 to 16% too wide. Oxides' gaps may be further off.", "relaxation_energies": "Missed. 20 were too large by 0.17 eV on average (53% of the measured mean), as an offset and not a factor, and the other hybrids' were larger still. In GaN about 0.07 eV of that comes from how the measured ones are defined. Changes within a host were good to 28%, and those over 0.1 eV had the right sign in 96% of pairs. Ten phonon energies were 37% too low, largely as they leave out the ions beyond the cell.", "light": "Missed. All 16 energies were too low, by 0.45 eV on average (17%; DD-r²SCAN's missed by 12% and HISS's by 11%) and by up to 1.3 in ZnO, though changes over 0.2 eV within a host all had the right sign. Ten widths in GaN were within 11% on average, but their order was unreliable.", "cross_sections": "Missed badly. 30 of 44 got a value. The 16 that release under three times their relaxation energy were off by a median factor of 10, and by up to 10⁵. The other 14 were off by a median factor of about 6,000, and by up to 10¹⁰ or more, nearly all too low, as were all 7 at attractive centres.", "barriers": "Missed. The cross-sections' own had a value for only 11, which missed by 0.02 eV on average, or as much as their size. Of the 16 classical barriers on the curves, 8 were under 0.1 eV, and the rest were 0.12 to 2.3 eV. So a high barrier or a small cross-section here doesn't show that the real capture is slow."}, "known_error": "A random sample, of 69 levels of 25 defects, was repeated in HSE06 in a cell about twice as large, at one k-point. In gaps over 2 eV the levels moved by 0.3% of the gap on average, the relaxation energies by 1.5% of their mean and the barriers by 5% of theirs. In narrower gaps those were 1.3%, 7% and 27%, the last mostly in a few cases. Cross-sections typically moved under twofold, but at worst by over 10⁵ (in Ge). By the later, fuller set of those repeats, about one in nine distances between the minima, and one in seven Huang–Rhys factors, moved by 10% or more. Searching 26 crossings in all coordinates changed their barriers by about 20% of their mean, and lowered 5 by over 0.1 eV. In a small cell, VASP's HSE06 repeated 172 sums of the two relaxation energies to 0.3% of their mean in the wider gaps, and to 0.5% in the narrower. In one more it ended in another electronic state, and was 55% higher. A barrier that rests on an extended curve is rough. Searching 61 defects again, with three times the random moves, found a lower state at 7 of their 183 stable charges (4%).", "definitions": "Q is the mass-weighted distance along the straight line from the higher charge's minimum (x = 0) to the lower's (x = 1). A charge's relaxation energy is its energy at the other's structure above its own minimum. Its phonon energy is from the cell's curvature along Q about that minimum, and its Huang–Rhys factor counts the phonons in its relaxation. A barrier on the curves is the least classical energy at which the two states meet, with the carrier at its band's edge. Tunnelling or a crossing off the line can make a real activation energy far lower, and a repulsive centre's field adds to it. Marcus's is (released − λ)²/4λ, for the mean relaxation energy λ, where the two are within twofold. A capture is inverted if it releases more than the final charge's relaxation energy. Light's energies are vertical ones, between the level and that band's edge. They're given where they lie in the gap and both charges keep the carrier on the defect, and don't show that it glows. A width is at half height, for a Gaussian. It takes one vibration along the line for all those in the cell, and so is narrower than they would give wherever soft and stiff ones both take part. A cross-section is for direct capture by many phonons alone, into one final structure, and is the coefficient over √(3kT/m), with the density-of-states mass. It leaves out capture through excited or hydrogen-like states, other vibrations, Auger capture and light, so a real one can be far larger. The carrier is taken to be in its band, though many oxides trap holes by themselves. A host's atom between the sites, with an empty site beside it, has sometimes just swung aside by about 1 Å, with its bonds whole. A small v is a vacancy.", "band_gap_eV": {"HSE06": 5.47, "DD-r²SCAN": 6.24, "HISS": 6.16, "r²SCAN": 4.39}, "level_above_valence_band_eV": {"HSE06": 3.92, "DD-r²SCAN": 4.48, "HISS": 4.59, "r²SCAN": 3.18}, "distance_between_the_minima_u½Å": {"HSE06": 2.02, "DD-r²SCAN": 1.97, "HISS": 2.0, "r²SCAN": 1.94}, "longest_move_of_an_atom_Å": {"HSE06": 0.1, "DD-r²SCAN": 0.09, "HISS": 0.1, "r²SCAN": 0.09}, "part_of_each_relaxation_energy_from_ions_beyond_the_cell_eV": 0.33, "states": [{"charge": 1, "net_spin_μB": 1, "structure_in_HSE06": "A 6-fold site of O is empty.", "relaxation_energy_eV": {"HSE06": 1.08, "DD-r²SCAN": 1.09, "HISS": 1.13, "r²SCAN": 0.99}, "phonon_energy_meV": {"HSE06": 39, "DD-r²SCAN": 40, "HISS": 41, "r²SCAN": 38}, "Huang_Rhys_factor": {"HSE06": 24.0, "DD-r²SCAN": 23.0, "HISS": 24.0, "r²SCAN": 22.0}}, {"charge": 0, "net_spin_μB": 0, "structure_in_HSE06": "A 6-fold site of O is empty.", "relaxation_energy_eV": {"HSE06": 1.02, "DD-r²SCAN": 1.03, "HISS": 1.07, "r²SCAN": 0.92}, "phonon_energy_meV": {"HSE06": 39, "DD-r²SCAN": 40, "HISS": 40, "r²SCAN": 37}, "Huang_Rhys_factor": {"HSE06": 22.0, "DD-r²SCAN": 22.0, "HISS": 23.0, "r²SCAN": 20.0}}], "electron_capture": {"reaction": "v_O(+1) + e⁻ → v_O(0)", "centre": "attractive", "energy_released_eV": {"HSE06": 1.55, "DD-r²SCAN": 1.76, "HISS": 1.57, "r²SCAN": 1.21}, "barrier_on_the_curves_eV": {"HSE06": 0.08, "HISS": 0.07, "r²SCAN": 0.03}, "Marcus's_barrier_eV": {"HSE06": 0.06, "DD-r²SCAN": 0.12, "HISS": 0.05, "r²SCAN": 0.02}, "emitted_light_eV": {"HSE06": 0.53, "DD-r²SCAN": 0.73, "HISS": 0.5, "r²SCAN": 0.29}, "its_width_at_0_K_eV": {"DD-r²SCAN": 0.53}, "absorbed_light_that_frees_the_carrier_eV": {"HSE06": 2.63, "DD-r²SCAN": 2.85, "HISS": 2.7, "r²SCAN": 2.21}, "direct_multiphonon_cross_section_at_300_K_cm²": {"HSE06": 2e-14, "DD-r²SCAN": 4.1e-15, "HISS": 2.5e-14, "r²SCAN": 6.7e-14}, "its_range_among_the_hybrids_in_decades": 0.8, "in_HSE06": {"coupling_eV_per_u½Å": 0.061, "coupling_taken_at": "v_O(0)", "Sommerfeld_factor_at_300_K": 4.6, "coefficient_at_300_K_cm³_per_s": 3.1e-07, "cross_section_cm²": {"150 K": 2.7e-14, "450 K": 1.9e-14}, "its_activation_energy_near_300_K_eV": 0.0}}, "hole_capture": {"reaction": "v_O(0) + h⁺ → v_O(+1)", "centre": "neutral", "energy_released_eV": {"HSE06": 3.92, "DD-r²SCAN": 4.48, "HISS": 4.59, "r²SCAN": 3.18}, "barrier_on_the_curves_eV": {"DD-r²SCAN": "over 2.5", "HISS": "over 2.5"}, "Marcus's_barrier_eV": {"HSE06": 1.96, "DD-r²SCAN": "over 2.5", "HISS": "over 2.5", "r²SCAN": 1.29}, "emitted_light_eV": {"HSE06": 2.84, "DD-r²SCAN": 3.4, "HISS": 3.46, "r²SCAN": 2.18}, "its_width_at_0_K_eV": {"HSE06": 0.56, "DD-r²SCAN": 0.56, "HISS": 0.57, "r²SCAN": 0.54}, "absorbed_light_that_frees_the_carrier_eV": {"HSE06": 4.93, "DD-r²SCAN": 5.51, "HISS": 5.66, "r²SCAN": 4.1}, "doubts_on_the_cross_section": "In HSE06 the capture releases over three times its relaxation energy, where one vibration gives far too little, and other routes usually take over.", "direct_multiphonon_cross_section_at_300_K_cm²": {"HSE06": "under 1e-24", "DD-r²SCAN": "under 1e-24", "HISS": "under 1e-24", "r²SCAN": "under 1e-24"}, "in_HSE06": {"coupling_eV_per_u½Å": 0.012, "coupling_taken_at": "v_O(+1)", "Sommerfeld_factor_at_300_K": 1.0}}, "agreement_between_methods": {"the_level_lies": {"in the gap's upper half": "HSE06, DD-r²SCAN, HISS and r²SCAN"}, "the_lower_barrier_on_the_curves_is": {"the electron's": "HSE06, DD-r²SCAN, HISS and r²SCAN"}, "the_electron's_capture_is": {"inverted": "HSE06, DD-r²SCAN, HISS and r²SCAN"}, "the_hole's_capture_is": {"inverted": "HSE06, DD-r²SCAN, HISS and r²SCAN"}, "range_of_λ_among_the_hybrids_as_percent_of_its_mean": 5}, "atoms_in_HSE06": {"orbital_that_takes_the_carrier": "By Löwdin's projections at x = 0.5 and one k-point, which can make like atoms differ, it has 18% on La1 (mostly d), 13% on Al2 (mostly p), 13% on Al1 (mostly p), 12% on La2 (mostly d), 12% on La3 (mostly d) and 7% on La4 (mostly d), and 1% on the half of the atoms that is furthest from the defect.", "bonds_and_near_distances_that_change_most_Å_from_+1_to_0": ["Al1–Al2 4.026 → 3.819", "Al1–La1 3.395 → 3.282", "La2–O11 2.641 → 2.730", "La1–O12 2.853 → 2.937", "La5–O3 2.817 → 2.738", "O1–La6 2.925 → 2.847", "Al2–O10 1.816 → 1.890", "Al1–O9 1.816 → 1.889"], "shortest_distances_between_a_vacancy's_neighbours_Å": ["Al–La 3.36 → 3.27 (3.29 in the perfect crystal)", "Al–La 3.36 → 3.27 (3.29 in the perfect crystal)", "La–Al 3.38 → 3.27 (3.28 in the perfect crystal)", "Al–La 3.38 → 3.27 (3.28 in the perfect crystal)", "Al–La 3.39 → 3.28 (3.29 in the perfect crystal)", "La–Al 3.39 → 3.28 (3.29 in the perfect crystal)"], "columns": "atom | place at x = 0, in Å from the defect's middle | move to x = 1, in Å | moments at x = 0 and 1, in μB", "nearest_atoms": ["Al1 | 1.52 0.67 -1.16 | -0.08 -0.03 0.06 | 0.13 0.00", "Al2 | -1.34 -0.98 1.16 | 0.07 0.05 -0.06 | 0.13 0.00", "La1 | -1.28 2.21 0.00 | 0.03 -0.05 0.00 | 0.16 0.00", "O1 | 0.20 -1.52 2.09 | -0.02 -0.04 0.05 | 0.03 0.00", "O2 | 1.22 -0.94 -2.09 | 0.04 -0.01 -0.04 | 0.03 0.00", "O3 | 2.60 -0.27 0.06 | 0.07 0.01 -0.02 | 0.03 0.00", "O4 | -1.07 -2.38 -0.06 | -0.03 -0.05 0.01 | 0.03 0.00", "O5 | -1.38 0.61 2.16 | -0.03 0.00 0.05 | 0.03 0.00", "O6 | 0.16 1.50 -2.16 | 0.00 0.02 -0.04 | 0.03 0.00", "O7 | 1.54 2.16 -0.02 | 0.03 0.04 -0.01 | 0.03 0.00", "O8 | -2.64 -0.25 0.02 | -0.04 0.00 0.00 | 0.03 0.00", "La2 | 1.44 0.65 2.22 | -0.03 -0.02 -0.05 | 0.10 0.00", "La3 | -1.28 -0.93 -2.22 | 0.03 0.01 0.05 | 0.10 0.00", "La4 | 1.44 -2.49 0.00 | -0.03 0.05 0.00 | 0.06 0.00", "O9 | 2.89 1.23 -2.20 | -0.03 0.00 0.01 | 0.00 0.00", "O10 | -2.51 -1.89 2.20 | 0.01 0.02 -0.03 | 0.00 0.00", "La5 | 4.14 -0.94 -2.20 | -0.03 0.02 0.01 | 0.00 0.00", "La6 | -1.26 -4.06 2.20 | 0.00 0.03 -0.01 | 0.00 0.00", "O11 | 2.66 1.59 4.37 | 0.01 0.01 0.02 | 0.00 0.00", "O12 | -2.70 4.68 0.00 | -0.01 0.03 0.01 | 0.00 0.00"]}, "curves_in_HSE06": {"columns": "x | Q in u½Å | the cell's energy in eV above its own minimum, of v_O(+1) | of v_O(0). Brackets mark a point that the curve leaves out, as one charge's electrons are changing their state there or before it, and a dash one that wasn't obtained.", "points": ["-1.93 | -3.90 | 2.443 | –", "-1.39 | -2.80 | 1.385 | (3.013)", "-0.90 | -1.82 | 0.596 | (2.165)", "-0.43 | -0.87 | 0.139 | 1.345", "0.00 | 0.00 | 0.000 | 0.688", "0.25 | 0.51 | 0.047 | 0.394", "0.50 | 1.01 | 0.188 | 0.177", "0.75 | 1.52 | 0.424 | 0.045", "1.00 | 2.02 | 0.755 | 0.000", "1.44 | 2.91 | 1.572 | 0.144", "1.90 | 3.84 | 2.725 | 0.605", "2.36 | 4.77 | 4.205 | 1.404", "2.84 | 5.75 | 6.055 | 2.602"]}, "host_crystal": {"primitive_cell_Å": ["-2.6844 1.5498 4.3704", "-2.6844 -1.5498 -4.3704", "0.0000 -3.0997 4.3704"], "supercell_matrix": [[-1, 1, -1], [-1, 1, 3], [3, 1, -1]], "nearest_image_Å": 13.1, "means_over_directions_in_r²SCAN": {"optical_permittivity": 4.42, "static_permittivity": 27.1, "mean_longitudinal_optical_phonon_meV": 78}, "masses_of_one_band_and_valley_in_HSE06": {"electron": {"density_of_states": 0.57, "harmonic_mean": 0.56}, "hole": {"density_of_states": 2.6, "harmonic_mean": 1.6}}}, "run_times": ["HSE06 relaxation and search for lower electronic states in our DFT code, 3 runs (159 atoms): 21 to 24 s each on one H100.", "HSE06 in our DFT code: both charges' relaxations, the points of both curves, and the searches for lower electronic states (159 atoms): 151 s on one H100.", "HSE06 relaxation of the perfect supercell, and band edges in the primitive cell, in our DFT code (160 atoms): 13 s on one H100.", "HSE06 electron–phonon couplings with the band edges in our DFT code (159 atoms): 149 s on one H100.", "DD-r²SCAN in our DFT code: both charges' relaxations, the points of both curves, and the searches for lower electronic states (159 atoms): 197 s on one H100.", "DD-r²SCAN relaxation of the perfect supercell, and band edges in the primitive cell, in our DFT code (160 atoms): 14 s on one H100.", "HISS in our DFT code: both charges' relaxations, the points of both curves, and the searches for lower electronic states (159 atoms): 195 s on one H100.", "HISS relaxation of the perfect supercell, and band edges in the primitive cell, in our DFT code (160 atoms): 25 s on one H100.", "r²SCAN in our DFT code: both charges' relaxations, the points of both curves, and the searches for lower electronic states (159 atoms): 518 s on 32 vCPUs (AMD EPYC).", "r²SCAN relaxation of the perfect supercell, and band edges in the primitive cell, in our DFT code (160 atoms): 40 s on 32 vCPUs (Intel Xeon)."]}